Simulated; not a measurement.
{"formula": "Ca2Au2In", "space_group": "P4/mbm", "property": "optical response and colour of a metal", "method": {"name": "r²SCAN", "program": "dft", "known_error": "In our tests on 21 metals, its reflectance near 633 nm missed the measured one by 4 percentage points in the median, but by 19 to 28 in copper, TiN and AuAl₂, and in an earlier test by 38 in VN."}, "notes": ["The spectrum is that of independent particles, without local fields or spin–orbit coupling. The free electrons' damping isn't calculated, but taken as 0.1 eV. The transitions between bands are smeared by 0.1 eV, and their lifetimes, which would smooth peaks and dips, are left out.", "A reflectance is a flat surface's at normal incidence, and the colour is that of its mirror reflection in daylight. They and ε are means over polarisations. The film is free-standing and has that mean ε, and the sunlight is AM1.5G. The sphere is far smaller than the wavelength, and a value for a range is a mean over photon energy.", "r²SCAN puts the filled d bands of Au too high, so any transitions from them begin too low, in a true metal by some tenths of an eV.", "The lowest plasmon is taken as the first energy at which ε₁ rises through zero with an ε₂ under 2, or under 5 if that zero is sharp. The strongest peak of energy loss can lie far higher. Over 8 eV ε₁ often grazes zero, so the plasmon can be many eV wide, and another zero could have counted. Its energy hasn't been tested against measurement."], "values": {"unscreened_plasma_energy_of_free_electrons_eV": 4.86, "polarisation_of_plasmon_and_onset": "none, as they are those of the mean ε", "lowest_plasmon_eV": 10.67, "interband_onset_eV": null, "reflectance_percent": {"450 nm": 55, "550 nm": 58, "633 nm": 61, "650 nm": 61}, "permittivity_at_633_nm": {"ε1": -7.9, "ε2": 14}, "interband_ε2": {"0.5 eV": 73, "0.75 eV": 32, "1 eV": 24, "1.25 eV": 19, "1.5 eV": 13, "2 eV": 13, "3 eV": 5.3, "5 eV": 4.4}, "plasmonic_quality_−ε1/ε2_at_633_nm": 0.58, "colour_CIELAB": {"L*": 81, "a*": 2, "b*": 4, "C*": 4}, "sunlight_absorbed_by_an_opaque_piece_percent": 32, "daylight_through_a_10_nm_film_percent": 36, "width_of_hyperbolic_range_eV": 0.0, "absorption_of_a_small_sphere_in_water_um2_per_um3": {"400 to 700 nm": 29, "700 to 1350 nm": 5.9}, "mean_interband_ε2_from_800_to_2500_nm": 27}, "structure": {"cell": {"a": 7.84, "c": 3.958}, "sites": [["Ca", "4g", 0.1723, 0.6723, 0], ["Au", "4h", 0.3713, 0.8713, 0.5], ["In", "2b", 0, 0, 0.5]], "relaxed_in": "r²SCAN", "starting_structure": "a calculated one from the Alexandria database"}, "ground_state": {"method": "r²SCAN", "program": "dft", "energy_above_hull_meV_per_atom": 31, "magnetic_order": "none"}, "notes_on_the_results": {"notes": ["The free electrons' plasma energy is 4.86 eV (4.8 across c and 4.9 along c). With the transitions between bands, the lowest plasmon lies at 10.67 eV, where the mean ε₁ rises through zero and ε₂, with the free electrons' part, is 0.94.", "The mean ε₂ of the transitions between bands is already over 1 at 0.3 eV, the lowest energy that is looked at, so no onset is given. A clear window, in which it stays under 1 just above the plasmon, is looked for only where the plasmon lies under 5 eV.", "At 633 nm, by axis, ε is −9.9 + 18i across c and −3.8 + 5.8i along c. Depending on the polarisation, it reflects 65% across c and 52% along c, a contrast of 13 points.", "The absorption of a small sphere of it in water has no strong, clear peak between 0.5 and 5 eV, but rises to 93 μm² per μm³ by 5 eV. The sphere's plasmon needs ε₁ near −3.5 and a small ε₂.", "From 2.91 eV to 4.68 eV, ε₁ is negative for one polarisation and positive for another, and that is the widest of several such stretches. But to count as hyperbolic it has to be larger in size than ε₂ in both, and no such range is 0.05 eV wide. Within that stretch it comes nearest at 4.44 eV, where ε is −1.6 + 4.5i across c and 1.7 + 5.9i along c."]}, "run_times": {"this_property": ["r²SCAN single point with independent-particle optics (10 atoms, 252 k-points, 63-point k-mesh for the optics, 162 bands, k·p interpolation between the k-points): 2.8 min on 4 vCPUs (Intel Xeon)."]}}